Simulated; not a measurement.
{"formula": "V3CAs", "space_group": "Cmcm", "property": "relaxed structure and formation energy", "method": {"name": "r²SCAN", "program": "dft", "known_error": "On compounds other than oxides and halides in our tests, it missed measured formation enthalpies by 0.06 eV per atom and volumes by 1.6% on average. Its competing phases and elements may have used any of our builds. Put on one zero, their energies agreed within 0.13 meV per atom in nine of ten, but about one magnetic run in fifty ended in another state."}, "notes": ["The hull is built from a list of measured and predicted phases of these elements, in the same method. Most of those were relaxed by a learned potential and then loosely by DFT, which in a few left the potential's cell as it was.", "In our tests the cohesive energies of 22 transition metals missed by 0.4 eV per atom on average, and a compound carries its elements' errors in proportion.", "The states at the Fermi level are averaged over about 0.1 eV.", "A label such as V1 counts that element's sites, in the structure's order.", "Our list of phases has no other structure of this formula, so none was compared."], "caution": "Some of these results are doubtful; see the notes after them.", "values": {"formation_energy_eV_per_atom": -0.597, "energy_above_hull_meV_per_atom": 23, "cohesive_energy_eV_per_atom": 5.5, "band_gap_eV": 0.0, "states_at_fermi_level_per_eV_per_atom": 0.66, "unenhanced_sommerfeld_coefficient_mJ_per_K2_per_mol_of_atoms": 1.55, "density_g_per_cm3": 6.65, "volume_Å3_per_atom": 11.98, "magnetic_order": "none", "dimensions_of_bonding": 3, "is_polar": false, "nearest_neighbours_Å": {"V–C": 1.96, "V–As": 2.52}, "neighbours": {"V1": "2 C at 1.96 Å (153° apart), 3 As (2 at 2.52 and 1 at 3.04 Å) and 10 V (4 at 2.78, 4 at 2.90 and 2 at 3.13 Å)", "V2": "2 C at 2.06 Å (99° apart), 3 As (2 at 2.54 and 1 at 2.58 Å) and 10 V at 2.66 to 3.13 Å", "C": "6 V (2 at 1.96 and 4 at 2.06 Å)", "As": "9 V (8 at 2.52 to 2.58 and 1 at 3.04 Å)"}, "lowest_mixture_of_other_formulas": [{"formula": "V6C5", "space_group": "P3_112", "share_of_atoms": 0.44, "formation_energy_eV_per_atom": -0.662, "structure_is_from": "the Materials Project"}, {"formula": "V4As3", "space_group": "C2/m", "share_of_atoms": 0.336, "formation_energy_eV_per_atom": -0.629, "structure_is_from": "the Materials Project"}, {"formula": "V3As", "space_group": "Pm-3n", "share_of_atoms": 0.224, "formation_energy_eV_per_atom": -0.527, "structure_is_from": "the Materials Project"}], "energy_above_that_mixture_meV_per_atom": 23}, "measured": ["Measured at an unlisted temperature: a = 3.128 Å, b = 10.140 Å and c = 7.699 Å (Monatshefte für Chemie 98, 2127, 1967; COD 1534291). The relaxed volume is 1.9% smaller. In the measured cell, the relaxed fractional coordinates put every atom within 0.03 Å of its measured place.", "Measured: volume 12.21 Å³/atom (diffraction)."], "structure": {"cell": {"a": 3.13, "b": 10.026, "c": 7.634}, "sites": [["V", "4c", 0, 0.0453, 0.25], ["V", "8f", 0, 0.3732, 0.052], ["C", "4a", 0, 0, 0], ["As", "4c", 0, 0.7418, 0.25]], "relaxed_in": "r²SCAN", "before_relaxation": {"source": "a measured one from the Crystallography Open Database", "space_group": "Cmcm", "cell": {"a": 3.128, "b": 10.14, "c": 7.699}, "sites": [["V", "4c", 0, 0.048, 0.25], ["V", "8f", 0, 0.3717, 0.052], ["C", "4a", 0, 0, 0], ["As", "4c", 0, 0.744, 0.25]]}}, "notes_on_the_results": {"notes": ["A learned potential took the relaxation's first steps, and DFT finished it. Its relaxation looked for no distortion of lower symmetry, except any that an order of spins or orbitals brings. A separate calculation of its harmonic phonons, in the same method, gave an imaginary mode. That may mean that the crystal would distort at 0 K, but in a metal or a magnet it can also be only an error of that calculation. These values are for the structure as given.", "Through its 2 C and 3 As, V1 shares edges with 10 V, and corners with 14 V (V–As/C–V 77 to 180°). Through its 2 C and 3 As, V2 shares edges with 11 V, and corners with 12 V (V–C/As–V 117 to 180°).", "The formation energy is relative to bcc V, graphite and black As (not its usual form).", "The relaxed crystal is itself among the listed phases, one from the Materials Project, and the Materials Project or the COD lists a sample in its space group.", "No lower state came from starting with parallel or opposed spins."]}, "run_times": {"relaxation_and_ground_state": ["r²SCAN single point, 11 runs (10 atoms): from 8 s (288 k-points, light settings) to 27 s (288 k-points, spin-polarised, light settings) on 4 vCPUs (AMD EPYC), summing to 3.5 min.", "r²SCAN single point, 6 runs (spin-polarised, light settings): from 9 s (10 atoms, 288 k-points) to 15 s (20 atoms, 144 k-points) on 16 vCPUs (AMD EPYC), summing to 78 s.", "r²SCAN relaxation (10 atoms, 324 k-points, 6 steps): 9 s on 16 vCPUs (AMD EPYC).", "r²SCAN single point with band energies (10 atoms, 432 k-points, bands at 318 k-points): 11 s on 16 vCPUs (AMD EPYC).", "Together these used 40 vCPU-minutes."]}}